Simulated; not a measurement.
{"formula": "ScHfRh2", "space_group": "P4/mmm", "property": "plasma frequency and Fermi velocity", "method": {"name": "r²SCAN", "program": "The DFT code and BoltzTraP2 26.3.1", "known_error": "In our tests on 28 metals, its plasma frequencies missed the measured ones by 13% in the median and were mostly too high, most of all in the magnets Fe and FeSn, at 1.7 and 2.6 times the measured."}, "notes": ["BoltzTraP2 interpolated the bands from 273 irreducible k-points. The sums over the Fermi surface are at 300 K, without spin–orbit coupling. The plasma frequency is Drude's, unscreened. All electrons are taken to have one mean free path λ, which isn't calculated. Correlations that make electrons heavier are left out."], "values": {"plasma_frequency_eV": 5.91, "rms_fermi_velocity_1e5_m_per_s": 5.94, "resistivity_times_mean_free_path_1e-16_ohm_m2": 9.01, "lowest_plasma_frequency_eV": 4.53, "highest_plasma_frequency_eV": 6.5, "resistivity_times_mean_free_path_along_best_axis_1e-16_ohm_m2": 7.66, "resistivity_times_mean_free_path_along_worst_axis_1e-16_ohm_m2": 13.9}, "structure": {"cell": {"a": 4.627, "c": 3.162}, "sites": [["Sc", "1a", 0, 0, 0], ["Hf", "1c", 0.5, 0.5, 0], ["Rh", "2e", 0, 0.5, 0.5]], "relaxed_in": "r²SCAN", "starting_structure": "a calculated one from the Alexandria database"}, "ground_state": {"method": "r²SCAN", "program": "dft", "energy_above_hull_meV_per_atom": 23, "magnetic_order": "none"}, "notes_on_the_results": {"notes": ["The plasma frequency is 6.50 eV in the ab plane and 4.53 along c, with a root mean square of 5.91. On their own k-mesh, these sums have 0.64 states per eV and atom at the Fermi level.", "The resistivity times λ is 7.66 × 10⁻¹⁶ Ω m² in the ab plane and 13.9 along c, with a harmonic mean of 9.01."]}, "run_times": {"this_property": ["r²SCAN single point with band energies, 3 runs (4 atoms, 648 k-points): from 9 s (bands at 110 k-points) to 24 s (bands at 320 k-points) on 4 vCPUs, summing to 53 s.", "BoltzTraP2, band interpolation and Boltzmann transport, 2 runs (4 atoms, 6 bands): 8 s (110 irreducible k-points) and 8 s (273 irreducible k-points) on 4 vCPUs (AMD EPYC).", "Together these used 4.6 vCPU-minutes."]}}